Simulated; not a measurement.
{"formula": "SbI2Cl", "space_group": "Imm2", "property": "band gap", "method": {"name": "HSE06, without phonons or spin–orbit coupling, but for the values that name the coupling", "program": "dft", "known_error": "In our tests on 31 oxides and halides of Zn, Cd, Ga, In, Ge, Sn or Sb, HSE06's gap was nearly always narrower than the measured one, by 0.55 eV on average."}, "notes": ["HSE06's band edges were sought on its k-mesh, at points where the ground state's bands lie at or near their edges, and where its own levels pointed to a narrower gap. So a place that symmetry doesn't fix is usually taken from those bands, and is only rough.", "The change that spin–orbit coupling makes to the gap is from HSE06 made self-consistent with it.", "Coordinates of k are in the reciprocal axes of the conventional cell."], "caution": "The crystal's structure or ground state is in some doubt; see the notes after the results.", "values": {"band_gap_eV": 2.29, "gap_type": "indirect", "valence_top_at": "near k = (0.22, 0, 0)", "conduction_bottom_at": "zone-boundary point k = (0.5, 0, 0.5)", "least_direct_gap_eV": 2.52, "least_direct_gap_at": "zone-boundary point k = (0, 0.5, 0.5)", "band_gap_with_spin_orbit_eV": 2.09, "least_direct_gap_with_spin_orbit_eV": 2.31}, "structure": {"cell": {"a": 4.266, "b": 12.964, "c": 5.57}, "sites": [["Sb", "2a", 0, 0, 0], ["I", "4d", 0, 0.3343, 0.4892], ["Cl", "2a", 0, 0, 0.4309]], "relaxed_in": "r²SCAN+rVV10", "starting_structure": "a calculated one from the Alexandria database"}, "ground_state": {"method": "r²SCAN+rVV10", "program": "dft", "energy_above_hull_meV_per_atom": 39, "band_gap_eV": 1.89, "band_gap_with_spin_orbit_eV": 1.7, "magnetic_order": "none"}, "notes_on_the_results": {"notes": ["The remaining notes are on the crystal's structure and ground state.", "The crystal's relaxation moved far from the starting structure.", "The crystal's relaxation began in space group Cm with 4 atoms in the primitive cell, and ended within 0.03 Å of the higher symmetry of space group Imm2."]}, "run_times": {"this_property": ["HSE06 single point with band energies, 2 runs (4 atoms): 16 s (36 k-points, bands at 4 k-points) and 18 s (72 k-points, bands at 3 k-points) on 16 vCPUs (Intel Xeon).", "HSE06+SOC single point with band energies (4 atoms, 36 k-points, bands at 4 k-points): 1.7 min on 16 vCPUs (Intel Xeon).", "Together these used 36 vCPU-minutes."]}}